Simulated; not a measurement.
{"formula": "Ca2As", "space_group": "I4/mmm", "property": "surface energy and work function", "of": {"face": "(0 0 1)", "termination": "Ca, with As at 0.70 Å beneath it as cut"}, "method": {"name": "r²SCAN+rVV10 on a slab", "program": "dft", "known_error": "In our r²SCAN tests, work functions were 0.2 eV too low on average and up to 0.7 (37 faces of 16 crystals), and five elements' mean surface energies within 21% of measurement; compounds' are untested."}, "notes": ["The surface stress is rough: in our test on one face of a metal, it went from 0.8 to 1.9 N/m with the mesh and the thickness.", "The cut breaks 9.8 Ca–As (2.94 Å) bonds per nm², for the two new faces together.", "The slab is bare and stoichiometric. A learned potential (PET-OMat) chose its cut and starting positions, from which r²SCAN+rVV10 relaxed it. A reconstruction may have been missed, and no other thickness was tried."], "values": {"surface_energy_J_per_m2": 0.76, "work_function_eV": 2.03, "tensile_surface_stress_averaged_over_directions_N_per_m": 1.2, "outer_atoms_move_out_from_slab_middle_A": {"Ca": -0.08}}, "structure": {"cell": {"a": 4.529, "c": 15.754}, "sites": [["Ca", "4c", 0, 0.5, 0], ["Ca", "4e", 0, 0, 0.179], ["As", "4e", 0, 0, 0.3656]], "relaxed_in": "r²SCAN+rVV10", "starting_structure": "a calculated one from the Materials Project", "slab": {"atoms": 12, "thickness_A": 15.8, "surface_cell": {"a": 4.53, "b": 4.53, "gamma": 90.0}}}, "ground_state": {"method": "r²SCAN+rVV10", "program": "dft", "energy_above_hull_meV_per_atom": 47, "magnetic_order": "none"}, "run_times": {"this_property": ["The learned potential PET-OMat, first guess at the structure, which DFT may not use (6 atoms): 8 s on 4 vCPUs (Intel Xeon).", "The learned potential PET-OMat, screening and relaxations of candidate slabs, 3 runs (at most 112 atoms): from 20 s (1 face) to 3.2 min (12 faces) on 16 vCPUs, summing to 4.2 min.", "r²SCAN+rVV10 relaxation in a fixed cell, 4 runs (cell with vacuum): from 13 s (12 atoms, 64 k-points, 4 steps) to 1.8 min (24 atoms, 64 k-points, 7 steps) on 16 vCPUs (AMD EPYC), summing to 4.4 min.", "r²SCAN+rVV10 single point, 6 runs: from 8 s (12 atoms, 144 k-points, cell with vacuum) to 87 s (48 atoms, 48 k-points, cell with vacuum) on 16 vCPUs (AMD EPYC), summing to 4.4 min.", "r²SCAN+rVV10 single point, 2 runs (6 atoms): 39 s (1,296 k-points) and 69 s (1,260 k-points) on 4 vCPUs (AMD EPYC).", "r²SCAN+rVV10 single point with band energies (30 atoms, 81 k-points, bands at 13 k-points, cell with vacuum): 1.8 min on 16 vCPUs (AMD EPYC).", "Together these used 4.1 vCPU-hours.", "These runs were for 4 cuts of its faces together."]}}